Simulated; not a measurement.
{"film": "amorphous InGaZnO₄ of low density (5.53 g/cm³)", "defect": "one added H", "series": "Added H atoms in amorphous InGaZnO₄ of low density (5.53 g/cm³), from site to site", "method": "Plane-wave PAW DFT in our DFT code, at the one k-point (¼, ¼, ¼) and at the film's own fixed lattice. r²SCAN found the structures, with the middle of a smooth cutoff at 330 eV in the searches and then at 540 eV. HSE06, DD-PBE0 and HISS are single points at those structures, at 510 eV. DD-PBE0 has 1/ε∞ = 0.292 of exact exchange, by the film's calculated ε∞, and HISS is a double range-separated hybrid. An even number of electrons was relaxed without spin, and then tested for a lower magnetic state in r²SCAN, but in the hybrids only at saddles with a narrow gap. \"HSE06, relaxed\" is no single point, but has each structure converged again in HSE06. At each charge DFT relaxed starting structures about the site, and for a full shell that stayed there a learned potential proposed more. The lowest form at the site was taken, which needn't be the lowest in the cell. Where hops were searched, it then settled, step by step, into any lower minimum that it reaches with its electrons kept, either over less than 0.2 eV or, if that minimum is no hop away, by a way no higher than its lowest hop. Values are for the settled form unless they say otherwise. H was searched throughout one sphere, of radius 3.5 Å about an O, so its forms lie at different places. At +1 it's a hydroxyl. At −1 it was searched as H⁻ on metal, and separately as a hydroxyl beside two electrons that metals trap within 4.2 Å of the H, and a level takes the lower of those in each method unless it says otherwise. That second search mostly began by drawing two metals together as the O between them made way. It had no learned potential, hops or settling, so how fast its form arises is unknown, and charge 0 wasn't started from it. A formation energy has the Fermi level at the conduction edge, counts O from ½O₂ and H from ½H₂ at rest, and has Kumagai and Oba's correction for a charge's images. A level (q/q′) is the Fermi level at which those charges tie. Levels are counted from the same method's conduction edge in the perfect cell, with its atoms at rest, so a negative one is in the gap and a positive one in the band. That edge is at Γ, from a 2×2×2 mesh. Electrons that spread over more than a quarter of the atoms are the band's, and give no value. Atoms' shares and charges, lengths and harmonic wavenumbers are r²SCAN's. A free energy adds the ideal gas and three modes for each atom that comes or goes, and no other change in the film's vibrations or edges. To see whether the glass itself had relaxed, each full shell's form was undone, with any missing O put back in the best of up to 25 holes. A form one hop away wasn't, and may include such a gain. It's the end of one of the lowest few hops, and others may end lower. In, Ga and Zn count as bonded to O within 2.65, 2.35 and 2.5 Å, and to H within 2.45, 2.2 and 2.25. A bond to O is broken or made if it passes that by 0.15 Å on both sides. Coordinates are in Å from the O, the vacant site, the H or the middle of two H.", "film's_making": "The film is modelled by 8 cubic, periodic and stoichiometric cells of 168 atoms, with no surface and no hydrogen of their own. A learned potential cooled each from a melt, at 10 K/ps from 1,900 to 700 K, in a swollen box that it then released, which left it less dense, with wider voids. r²SCAN relaxed the cells to zero pressure, though a cube keeps a shear stress of about 1 GPa, and aged them: it put a vacancy (neutral, and +2) or a proton at each O, or a hydride beside each metal atom, relaxed, undid that and relaxed again, and kept any form that was over 0.04 eV lower with no O–O or metal–metal bond. A wider search can still find lower ones. A sputtered or ALD film isn't made so, and its structure may differ.", "known_errors": "At 34 sites r²SCAN's search was repeated with twice the effort and another seed. Of their 60 forms, 49 kept their energy within 0.05 eV. Seven came out lower, by up to 0.4 eV (about 30% of r²SCAN's gap), and four higher, by up to 0.75. Forms in five compositions were relaxed again in cells eight times as large, in r²SCAN at the lower cutoff and with no new search. Some bare vacancies then gave their electrons to the band, and fell by 0.4 to 1.5 eV (30% of r²SCAN's gap or more), so the small cell can hold forms that a film wouldn't. They were all three neutral ones whose filled level lay within 0.3 eV of the conduction edge, three of 13 from there to 0.7, and seven of nine at +1 within 0.6, but none of 13 deeper forms. With electrons kept at the defect, 39 levels moved by 0.05 eV (root mean square; 4% of that gap), and 81 formation energies by 0.06, but 20 others, in which more than five atoms move over 0.5 Å, by 0.18 (15%). At the same structures, 16 r²SCAN levels differed in VASP by 0.04 eV, and 40 formation energies by 0.07 (root mean squares; 3 and 5% of the gap). From each method's conduction edge, 29 levels lay on average 0.57 eV higher in r²SCAN than in the RPA with G₀W₀'s edge, and 0.40 higher in HSE06 (19 and 14% of G₀W₀'s gap). DD-PBE0's and HISS's differed from the RPA's by 2 and 5% of it (root mean squares), though their gaps are 17% wider. Those tests were made before the hydroxyl was searched at −1. With about twice the starts its energy stayed within 0.05 eV at 17 of 24 sites, fell at six, by up to 0.3 eV (about 25% of r²SCAN's gap), and rose at one, by 0.4. A site then also starts from the whole cell's other minima, which lowered about one in eight, by a median of 0.3 eV and up to 1.2. Others may be missed by as much. In cells eight times as large, 20 forms with two electrons trapped beside one H were relaxed again too. Five of the nine whose filled level lay over r²SCAN's conduction edge or within 0.3 eV of it gave them to the band, but none of 11 deeper ones. With their electrons kept, their levels moved by 0.05 eV (root mean square; 3% of r²SCAN's gap). With the hydroxyl, 13 r²SCAN levels differed in VASP by 0.02 eV (2% of the gap), and 11 lay on average 0.57 eV over the RPA's, HSE06's 0.36 over, DD-PBE0's 0.04 under and HISS's 0.06 over (19, 12, 1 and 2% of G₀W₀'s gap). The correction for images puts its whole charge at the H, which by a model of two point charges lowers its level by about 0.02 eV.", "lab_check": "We found no measured thermodynamic level or formation energy of this defect in an amorphous film, so those and their trends with composition are unchecked. r²SCAN and HSE06 make H a shallow donor in crystalline ZnO, In₂O₃ and β-Ga₂O₃, as H or muonium is observed to be, while DD-PBE0 and HISS put its (+1/−1) level 0.3 eV under β-Ga₂O₃'s conduction edge. In dense amorphous InGaZnO₄ each method makes the lowest H⁺ stabler than the lowest H⁻ up to the conduction edge, in all eight cells, and in HSE06 no neutral atom was stable at any of 58 sites, as measured carriers and muons imply. A hydroxyl beside two trapped electrons, which was searched after that check, is stabler than the cell's lowest H⁺ at the edge in one of them in DD-PBE0 and HISS, and in none in r²SCAN or HSE06. With no bar set, H⁻'s filled level there (at the 50 or so sites where it stood out from the valence band) was on average 27% shallower in HSE06 than a measured state that grows with H but may be OH's, and 3 to 6% deeper in HISS and DD-PBE0. Five of hydrogen's harmonic wavenumbers in crystalline ZnO and In₂O₃ were 5.3% from measured ones in r²SCAN (root mean square, with the stretches' anharmonicity taken out), which just misses our bar of 5%. HSE06's gap of amorphous InGaZnO₄ is 21% under measured ones, and DD-PBE0's and HISS's are 8 to 9% over.", "cell": {"atoms": "In24 Ga24 Zn24 O96", "side_Å": 13.09, "film's_density_g/cm³": 5.53}, "site": "cell 5, site 101, an O that was chosen at random, apart from its cell's others", "cell's_gap_eV": {"r²SCAN": 1.24, "HSE06": 2.42, "DD-PBE0": 3.53, "HISS": 3.3, "HSE06, relaxed": 2.49}, "calculated_static_permittivity_in_the_correction": 11.0, "charges": [{"charge": "+1", "starting_structures": "53, of which 14 went to another place or bonding", "hydrogen_is": "a hydroxyl", "hydrogen": [{"nearest_O_Å": 0.993, "next_O_Å": 1.83, "between_those_O_Å": 2.82, "nearest_O's_metals": "Ga at 1.90 Å (5 O), Zn at 2.10 Å (4 O), Zn at 2.13 Å (4 O)", "Bader_charge_e": 0.62}], "from_the_chosen_site_Å": 5.36, "film's_change": {"furthest_move": "Zn by 1.50 Å", "move_over_0.5_Å": "2 Zn and 1 O", "bonds_broken": "2 Zn–O", "bonds_made": "2 Zn–O"}, "atoms_within_3.5_Å_xyz": "H 0.00 0.00 0.00; O 0.43 -0.75 -0.49; O -0.75 1.42 0.88; Ga 0.84 0.02 -2.18; Zn -1.29 -2.01 -0.42; Zn 1.15 -1.97 1.06; Zn 0.02 2.41 -0.76; O -0.63 1.26 -2.25; O -0.74 -2.33 1.35; Ga -0.16 1.07 2.64; O 1.79 1.63 -1.61; O -2.42 -1.12 -1.70; O 1.74 1.72 2.18; O 2.79 -1.28 1.64", "H's_wavenumbers_cm⁻¹": [3196, 1205, 887], "formation_energy_eV": {"r²SCAN": -0.68, "HSE06": -0.5, "DD-PBE0": -0.04, "HISS": -0.12, "HSE06, relaxed": -0.46}, "of_which_the_images'_correction_in_r²SCAN_eV": 0.12, "a_lower_form_one_hop_away": {"hop": "the proton moves to another O", "barrier_in_r²SCAN_eV": 0.72, "formation_energy_eV": {"r²SCAN": -0.82, "HSE06": -0.67, "DD-PBE0": -0.24, "HISS": -0.39}}, "to_add_for_a_free_energy_eV": {"for its H, against 0.05 bar of H₂": {"100 °C": 0.45}}}, {"charge": "0", "searched_without": "any start from the hydroxyl beside trapped electrons, which with one electron may be a form too, and the lowest", "starting_structures": "2, of which 1 trapped their charge elsewhere in the film and 1 gave electrons to the conduction band", "no_form": "r²SCAN found none here, and the hybrids weren't tried."}, {"charge": "−1", "searched_as": "H⁻ on metal", "starting_structures": "45, of which 6 went to another place or bonding and 5 gave electrons to the conduction band", "hydrogen_is": "H on metal", "hydrogen": [{"nearest_O_Å": 2.622, "its_metals": "Ga at 1.54 Å (3 O)", "Bader_charge_e": -0.37}], "from_the_chosen_site_Å": 2.83, "film's_change": {"furthest_move": "O by 2.89 Å", "move_over_0.5_Å": "3 O, 2 Zn and 3 Ga", "bonds_broken": "4 Ga–O and 4 Zn–O", "bonds_made": "4 Ga–O and 2 Zn–O"}, "atoms_within_3.5_Å_xyz": "H 0.00 0.00 0.00; Ga -0.09 -1.20 0.96; O 0.03 2.60 0.32; Ga 0.42 2.15 -1.50; O -1.27 1.50 -1.90; Ga -1.70 -0.25 -2.18; O 0.48 -2.78 0.10; O -1.61 -1.25 1.99; O 1.77 1.13 -2.06; O 1.44 -1.57 2.12; O -0.10 0.96 3.02; O -2.87 -0.99 -0.94; Ga 0.50 2.44 2.08; O -0.57 -1.56 -2.81; Zn -3.16 -0.43 1.00; Zn -2.00 2.71 0.41; Ga 2.22 -2.58 0.74", "H's_wavenumbers_cm⁻¹": [2025, 602, 534], "formation_energy_eV": {"r²SCAN": 0.44, "HSE06": 0.43, "DD-PBE0": 0.01, "HISS": 0.21, "HSE06, relaxed": 0.39}, "of_which_the_images'_correction_in_r²SCAN_eV": 0.12}, {"charge": "−1", "searched_as": "a hydroxyl beside two trapped electrons", "starting_structures": "91, of which 30 gave electrons to the conduction band, 27 went to another place or bonding and 4 trapped their charge elsewhere in the film. The structure given was relaxed from a minimum of another search in this cell", "hydrogen_is": "a hydroxyl", "hydrogen": [{"nearest_O_Å": 0.978, "next_O_Å": 2.05, "between_those_O_Å": 3.03, "nearest_O's_metals": "Ga at 1.89 Å (5 O), Zn at 2.07 Å (4 O), Zn at 2.27 Å (4 O)", "Bader_charge_e": 0.58}], "trapped_electrons": {"of_the_highest_filled_level": "Zn with 3 O has 16% (and gains 0.40 e), Zn with 4 O has 12% (and gains 0.30 e), In with 4 O has 8% (and gains 0.26 e)", "closest_of_those_metals": "Zn–Zn at 2.57 Å, against 3.53 in the perfect film"}, "from_the_chosen_site_Å": 3.44, "film's_change": {"furthest_move": "Zn by 0.79 Å", "move_over_0.5_Å": "2 Zn", "bonds_broken": "1 Zn–O", "bonds_made": "1 Zn–O"}, "atoms_within_3.5_Å_xyz": "H 0.00 0.00 0.00; O 0.44 0.81 0.33; O -0.96 -1.66 -0.73; Zn -1.48 -0.17 -1.87; Zn -1.53 1.27 1.35; Zn 1.12 0.03 2.13; Ga 0.82 1.96 -1.13; O -0.74 -0.19 2.49; O -2.39 1.00 -0.57; O 0.01 1.02 -2.57; In 0.85 -2.61 -0.57; O 1.28 -1.97 1.54; O 2.61 1.37 -1.60; O -0.64 3.23 -1.11; O 2.25 -1.79 -1.97", "H's_wavenumbers_cm⁻¹": [3467, 1066, 798], "trapped_electrons'_Kohn–Sham_level_eV": {"r²SCAN": 0.12, "HSE06": -0.27, "DD-PBE0": -1.13, "HISS": -0.56, "HSE06, relaxed": -0.51}, "formation_energy_eV": {"r²SCAN": 0.5, "HSE06": 0.41, "DD-PBE0": 0.05, "HISS": 0.4, "HSE06, relaxed": 0.35}, "of_which_the_images'_correction_in_r²SCAN_eV": 0.08, "to_add_for_a_free_energy_eV": {"for its H, against 0.05 bar of H₂": {"100 °C": 0.45}}, "relaxed_at_+1,_in_r²SCAN_at_the_lower_cutoff": {"over_the_form_given_at_+1_eV": 0.17, "film's_furthest_atom_from_its_first_place_Å": 0.7}}], "level_(+1/−1)_from_the_conduction_edge_eV": {"r²SCAN": 0.56, "HSE06": 0.46, "DD-PBE0": 0.02, "HISS": 0.16, "HSE06, relaxed": 0.4}, "that_level_with_each_form_at_−1_eV": {"searched as H⁻ on metal": {"r²SCAN": 0.56, "HSE06": 0.46, "DD-PBE0": 0.02, "HISS": 0.16, "HSE06, relaxed": 0.43}, "searched as a hydroxyl beside two trapped electrons": {"r²SCAN": 0.59, "HSE06": 0.46, "DD-PBE0": 0.04, "HISS": 0.26, "HSE06, relaxed": 0.4}}, "that_level_with_the_lower_forms_one_hop_away_eV": {"r²SCAN": 0.63, "HSE06": 0.54, "DD-PBE0": 0.12, "HISS": 0.3}, "stable_charge_at_the_conduction_edge,_before_any_hop": {"r²SCAN": "+1", "HSE06": "+1", "DD-PBE0": "+1", "HISS": "+1", "HSE06, relaxed": "+1"}, "those_methods_agree_on_it": true, "notes": ["At charge +1, it settled outside the places or the bonding that were searched, and the values are for where it went.", "In the first form at −1, the film doesn't go back once the defect is undone, but in r²SCAN stays 0.52 eV over where it began.", "In the second form at −1, in r²SCAN and HSE06, the highest filled level lies over the conduction edge or within 0.3 eV of it, so in a larger cell the band may take its electrons."], "note_on_the_runs": "A run of rough relaxations has up to four, with the time of all and the steps of the longest.", "run_times": ["rough r²SCAN relaxations of a search, in our DFT code, 32 runs (168 to 169 atoms): 53 to 643 s each on 8 vCPUs (AMD EPYC, Intel Xeon).", "relaxations with a learned potential, and not DFT, 2 runs (169 atoms): 3 to 5 s each on one shared H100.", "r²SCAN relaxation and single point, in our DFT code, 6 runs (168 to 169 atoms): 224 to 374 s each on 8 vCPUs (AMD EPYC, Intel Xeon).", "single points in HSE06, DD-PBE0, HISS, with the search for lower states, in our DFT code, 3 runs (169 atoms): 44 to 66 s each on one H100.", "HSE06 relaxation and single point, in our DFT code, 3 runs (169 atoms): 24 to 26 s each on one H100.", "r²SCAN force constants by finite differences, in our DFT code, 3 runs (169 atoms): 270 to 814 s each on 8 vCPUs (AMD EPYC, Intel Xeon).", "rough r²SCAN relaxations of a search, in our DFT code, 29 runs (168 to 169 atoms): 74 to 3,019 s each on 4 vCPUs (AMD EPYC, Intel Xeon).", "the molecule H₂ in each method, in our DFT code (2 atoms): 53 s on one H200.", "single points in HSE06, DD-PBE0, HISS, with the search for lower states, in our DFT code (168 atoms): 41 s on one H200.", "HSE06 relaxation and single point, in our DFT code (168 atoms): 25 s on one H200.", "single points in r²SCAN, HSE06, DD-PBE0, HISS, with the search for lower states, in our DFT code (168 atoms): 127 s on one H200.", "single points in HSE06, with the search for lower states, in our DFT code (168 atoms): 36 s on one H200."]}